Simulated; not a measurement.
{"formula": "CaRh3Ge6", "space_group": "Cmcm", "property": "relaxed structure and formation energy", "method": {"name": "r²SCAN", "program": "dft", "known_error": "On alloys and other crystals with few anions or none in our tests, it missed measured formation enthalpies by 0.05 eV per atom and volumes by 1.5% on average. Its competing phases and elements may have used any of our builds. Put on one zero, their energies agreed within 0.13 meV per atom in nine of ten, but about one magnetic run in fifty ended in another state."}, "notes": ["The hull is built from a list of measured and predicted phases of these elements, in the same method. Most of those were relaxed by a learned potential and then loosely by DFT, which in a few left the potential's cell as it was.", "In our tests the cohesive energies of 22 transition metals missed by 0.4 eV per atom on average, and a compound carries its elements' errors in proportion.", "The states at the Fermi level are averaged over about 0.1 eV.", "A label such as Rh1 counts that element's sites, in the structure's order.", "The formation energy is relative to fcc Ca, fcc Rh and diamond Ge.", "Our list of phases has no other structure of this formula, so none was compared."], "structure": {"cell": {"a": 7.279, "b": 24.661, "c": 4.049}, "sites": [["Ca", "4c", 0, 0.0864, 0.25], ["Rh", "4c", 0, 0.5386, 0.25], ["Rh", "8g", 0.2021, 0.7093, 0.25], ["Ge", "4c", 0, 0.2519, 0.25], ["Ge", "4c", 0, 0.6325, 0.25], ["Ge", "8g", 0.184, 0.8352, 0.25], ["Ge", "8g", 0.207, 0.4513, 0.25]], "relaxed_in": "r²SCAN", "before_relaxation": {"source": "a guess, made by putting other elements into a known structure and scaling its cell", "space_group": "Cmcm", "cell": {"a": 7.457, "b": 24.504, "c": 4.095}, "sites": [["Ca", "4c", 0, 0.0896, 0.25], ["Rh", "4c", 0, 0.5376, 0.25], ["Rh", "8g", 0.1893, 0.7171, 0.25], ["Ge", "4c", 0, 0.2491, 0.25], ["Ge", "4c", 0, 0.635, 0.25], ["Ge", "8g", 0.199, 0.8279, 0.25], ["Ge", "8g", 0.2009, 0.4547, 0.25]]}}, "values": {"formation_energy_eV_per_atom": -0.432, "energy_above_hull_meV_per_atom": 113, "cohesive_energy_eV_per_atom": 4.6, "band_gap_eV": 0.0, "states_at_fermi_level_per_eV_per_atom": 0.32, "unenhanced_sommerfeld_coefficient_mJ_per_K2_per_mol_of_atoms": 0.75, "density_g_per_cm3": 7.17, "volume_Å3_per_atom": 18.17, "magnetic_order": "none", "dimensions_of_bonding": 3, "is_polar": false, "nearest_neighbours_Å": {"Rh–Ge": 2.32, "Ca–Ge": 3.08}, "neighbours": {"Ca": "8 Ge (4 at 3.08 and 4 at 3.10 Å)", "Rh1": "7 Ge (1 at 2.32, 4 at 2.54 and 2 at 2.63 Å) and 2 Rh at 2.78 Å", "Rh2": "7 Ge (6 at 2.40 to 2.68 and 1 at 3.11 Å) and 3 Rh at 2.94 Å", "Ge1": "6 Rh (2 at 2.41 and 4 at 2.68 Å)", "Ge2": "3 Rh (1 at 2.32 and 2 at 2.40 Å)", "Ge3": "3 Rh (2 at 2.45 and 1 at 3.11 Å), 2 Ge at 2.68 and 2.97 Å and 2 Ca at 3.10 Å [3 more Ge at 3.08 to 3.17 Å]", "Ge4": "3 Rh (2 at 2.54 and 1 at 2.63 Å), 2 Ge at 2.97 and 3.01 Å and 2 Ca at 3.08 Å"}, "shortest_distances_of_other_pairs_Å": {"Ca–Rh": 3.73}, "lowest_mixture_of_other_formulas": [{"formula": "CaRh2Ge2", "space_group": "I4/mmm", "share_of_atoms": 0.5, "formation_energy_eV_per_atom": -0.867, "structure_is_from": "the Materials Project"}, {"formula": "Ge", "share_of_atoms": 0.3}, {"formula": "RhGe", "space_group": "Pnma", "share_of_atoms": 0.2, "formation_energy_eV_per_atom": -0.558, "structure_is_from": "the Materials Project"}], "energy_above_that_mixture_meV_per_atom": 113}, "notes_on_the_results": {"notes": ["DFT reaches this structure both by itself and after a learned potential has taken the relaxation's first steps. No distortion of lower symmetry was looked for, except any that an order of spins or orbitals brings, so the crystal may be unstable against one.", "No lower state came from starting with parallel spins."]}, "run_times": {"relaxation_and_ground_state": ["The learned potential PET-MAD, first guess at the structure, which DFT may not use (20 atoms): 16 s on 4 vCPUs (Intel Xeon).", "r²SCAN single point, 3 runs (20 atoms): from 22 s (24 k-points, spin-polarised) to 32 s (96 k-points, light settings) on 4 vCPUs (Intel Xeon), summing to 77 s.", "r²SCAN single point, 3 runs (20 atoms): from 22 s to 56 s (both of those: 96 k-points, spin-polarised, light settings) on 16 vCPUs (Intel Xeon), summing to 1.7 min.", "r²SCAN relaxation, 2 runs (20 atoms): 13 s (48 k-points, 6 steps) and 22 s (112 k-points, 7 steps) on 16 vCPUs (Intel Xeon).", "r²SCAN single point with band energies (20 atoms, 120 k-points, bands at 113 k-points): 24 s on 16 vCPUs (Intel Xeon).", "Together these used 50 vCPU-minutes."]}}